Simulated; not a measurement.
{"property": "formation energy and charge levels of a defect in a 2D semiconductor or insulator", "host": "monolayer PdSe₂ (pentagonal)", "formula": "PdSe2", "defect": "Pt on a site of Pd", "symbol": "Pt_Pd", "series": ["Atoms on a site of Pd, in monolayer PdSe₂, with what is put in changing", "Monolayers with Pt on the site of a cation, with the host changing"], "method": "Plane-wave PAW DFT in our DFT code, on a free-standing monolayer that repeats only in its plane, with no symmetry and no vibrations. r²SCAN+rVV10 made 65 rough relaxations in a cell of 48 sites at one k-point, from different sites, remade bonds, random moves and net spins, and from the lowest neutral shapes among 120 relaxations in the learned potential PET-MAD and in another. r²SCAN+rVV10 relaxed the lowest few at each charge in the main cell of 72 sites at Γ, and HSE06, which has no dispersion here, relaxed the lowest few of those, and each charge's shape at the next. r²SCAN+rVV10 also tried HSE06's lowest. rev-vdW-DF2 relaxed only r²SCAN+rVV10's lowest, or failing that HSE06's. Each of these three functionals has its own lattice, which is held. Forces were brought under 0.025 eV/Å. The charges from −2 to +2 were tried. The screened hybrid is a single point on HSE06's structure. It is r²SCAN with a share of exact exchange that follows the sheet's calculated screening, from 7% at short range to 100% at long range. Spin–orbit coupling is only in the values that name it, which are single points with any moment along the normal. Each listed charge's lowest state in the main cell was tested by our DFT code's search for lower electronic states. A charged cell is corrected to a lone defect by our own form of the dielectric-slab correction (after Komsa and others, Phys. Rev. X 4, 031044), with r²SCAN+rVV10's static polarisabilities and the far atoms' potentials. The large cell has 180 sites.", "lab_check_and_known_error": "This kind missed its lab check for levels, sites and ionisation energies, and passed it for the type of doping. The levels were measured by tunnelling in Mo and W dichalcogenides on substrates, while these sheets are free, and are themselves uncertain by 0.1 to 0.35 eV. With spin–orbit shifts added, HSE06's one-electron levels missed 21 measured depths by 0.30 eV on average (14% of the gap, against a mark of 10%), mostly by being shallower, and ordered 87% of clearly different pairs rightly. Its charge transition levels missed 12 by 0.29 eV (15%), the screened hybrid's by 0.27 (14%), and both ordered only 55% rightly. HSE06 had the measured type of doping in 24 of 26 cases, and the site, shape or spin in 10 of 14, some of them measured on thicker crystals, and two hosts' ionisation energies missed by 3% on average. Before doubtful measurements were set aside those were 25 of 29, 10 of 15 and, for three hosts, 6%. No formation energy was checked against a measurement. In r²SCAN+rVV10, and mostly in Mo and W dichalcogenides, a cell about twice as large moved formation energies and levels by 0.02 eV on average (under 1% of the mean energy or gap), though a shallow carrier's can move by 0.2. In that functional VASP repeated 49 formation energies to 0.02 eV on average (0.7% of their mean size), and 99 levels to under 0.01 eV (0.3% of the gap). In 59 cases from across this kind, a search with three times the starts found an HSE06 state that was over 0.1 eV lower (4% of a typical gap) at 10 of 195 charges, by up to 0.85 eV, though at none in a Mo or W dichalcogenide.", "definitions": "A defect counts as named while its guests stay near their sites and no other atom leaves its own by most of a bond. Other defects of the same atoms, such as swaps, weren't searched in full. Charge transition levels are thermodynamic, between the lowest shapes and spins found at each charge, and include the weakly screened energy of charging a sheet in vacuum. Of the band gaps, only the screened hybrid's and G₀W₀'s have that energy too, so a level just beyond another method's edge (a negative depth) can be inside a free sheet's gap. The screened hybrid's depths can be a few tenths of an eV too large, as its gap is mostly wider than G₀W₀'s and lacks spin–orbit coupling. A substrate or a dielectric would narrow the gap, and make donors and acceptors shallower. A carrier spreads over the cell if its mean weight on the outer half of the atoms is over 60% of that on all. A charge that is only such a carrier isn't counted, and a method that doesn't hold a charge has no value for its levels. A defect that is positive at mid-gap acts as a donor, and one that is negative as an acceptor, while a neutral one may still be a deep trap. There two charges are given where a level lies within 0.1 eV, and a neutral defect's spread carrier counts as given up. The screening length is 2π times the in-plane polarisability. One-electron levels are Kohn–Sham eigenvalues above that method's valence band, aligned by the far atoms with no charge correction. They're among the ten bands on either side of the last filled one, less those that spread over the cell. Without spin or spin–orbit coupling each holds two electrons. HSE06's solid reservoirs have r²SCAN+rVV10's cells, which are scaled to its own minimum unless they hold layers, chains or molecules. In a limit that is rich in one of the host's elements, the monolayer sets the other's, and no further compound is considered. A method in which the monolayer is unstable against its elements has no such limits. Heights count from the bent sheet, and nearest atoms are in Å from the defect's middle, with z along the normal. Moments are Hirshfeld's. A small v is a vacancy.", "notes": ["HSE06 suits metals poorly, so its formation energies that rest on metallic Pd are less sure, though the levels don't rest on that. In HSE06, r²SCAN+rVV10 and rev-vdW-DF2 that metal has a cohesion of about 3.0, 4.4 and 4.0 eV an atom.", "HSE06 suits metals poorly, so its formation energies that rest on metallic Pt are less sure, though the levels don't rest on that. In HSE06, r²SCAN+rVV10 and rev-vdW-DF2 that metal has a cohesion of about 4.9, 6.1 and 5.9 eV an atom.", "At the charge +2, r²SCAN+rVV10 didn't hold a further hole at the defect.", "In r²SCAN+rVV10 the level to the charge +1 lies well inside the valence band, and isn't listed.", "In r²SCAN+rVV10 the level to the charge -1 lies well inside the conduction band, and isn't listed.", "In r²SCAN+rVV10 the level to the charge -2 lies well inside the conduction band, and isn't listed."], "host_values": {"lattice_constants_Å": {"HSE06": [5.681, 5.846], "r²SCAN+rVV10": [5.642, 5.846], "rev-vdW-DF2": [5.678, 5.882]}, "bonds_in_HSE06_Å": {"Se–Se": [2.37], "Pd–Se": [2.43, 2.44]}, "band_gap_eV": {"HSE06": 2.21, "screened hybrid": 2.8, "r²SCAN+rVV10": 1.61, "rev-vdW-DF2": 1.39, "r²SCAN+rVV10 with spin–orbit coupling": 1.6, "G₀W₀ from r²SCAN, on HSE06's structure": 2.54}, "valence_band_from_the_vacuum_eV": {"HSE06": -5.97, "screened hybrid": -6.3, "r²SCAN+rVV10": -5.61, "rev-vdW-DF2": -5.6, "r²SCAN+rVV10 with spin–orbit coupling": -5.61}, "static_screening_length_in_r²SCAN+rVV10_Å": 28.5, "formation_energy_eV_per_formula_unit": {"HSE06": -1.3, "r²SCAN+rVV10": -0.51, "rev-vdW-DF2": -0.38}}, "formation_energy_when_neutral_eV": {"from fcc Pt and fcc Pd": {"HSE06": -0.05, "r²SCAN+rVV10": -0.03, "rev-vdW-DF2": -0.01, "r²SCAN+rVV10 in the large cell": -0.03}, "on the two limits": "They are lower bounds, since a guest's own compounds with the host's elements may form first, which can raise them by several eV.", "Se-rich, with Pt from fcc Pt": {"HSE06": -1.36, "r²SCAN+rVV10": -0.54, "rev-vdW-DF2": -0.39}, "Pd-rich, with Pt from fcc Pt": {"HSE06": -0.05, "r²SCAN+rVV10": -0.03, "rev-vdW-DF2": -0.01}}, "charge_with_the_Fermi_level_at_mid_gap": {"HSE06": "0", "screened hybrid": "0", "r²SCAN+rVV10": "0", "rev-vdW-DF2": "0"}, "charges_stable_within_the_gap": {"HSE06": [0], "screened hybrid": [0]}, "charge_transition_levels": [], "agreement_of_the_methods": "HSE06, r²SCAN+rVV10 and rev-vdW-DF2 all put the formation energy from the elements within 0.15 eV of zero. HSE06, screened hybrid, r²SCAN+rVV10 and rev-vdW-DF2 agree on its charge at mid-gap.", "states": [{"charge": 0, "method": "HSE06", "net_spin_μB": 0, "structure": "One Pt lies on a site of Pd, with 4 Se at 2.42 Å.", "Bader_charges_e": ["Pt +0.02"], "one_electron_levels_in_the_gap_eV": {"HSE06": [], "r²SCAN+rVV10 with spin–orbit coupling": []}, "nearest_atoms": ["Pt 0.00 0.00 -0.01", "Se -0.62 2.22 0.72", "Se 0.62 -2.22 -0.74", "Se -2.22 -0.69 0.71", "Se 2.22 0.69 -0.72", "Se 3.47 -0.69 0.75", "Se -3.47 0.69 -0.77", "Se -0.62 -3.61 0.74", "Se 0.63 3.62 -0.74"]}], "lowest_neutral_shapes_of_the_search": [{"method": "r²SCAN+rVV10, roughly, in the small cell", "above_the_lowest_eV": 0.0, "net_spin_μB": 0, "structure": "One Pt lies on a site of Pd, with 4 Se at 2.42 Å."}, {"method": "r²SCAN+rVV10, roughly, in the small cell", "above_the_lowest_eV": 1.52, "net_spin_μB": 0, "structure": "One Se lies 0.14 Å outwards and 1.02 Å sideways from a site of Se, with 1 Se at 2.35 Å and 2 Pd at 2.49 and 2.51 Å. One Se lies 0.20 Å outwards and 1.05 Å sideways from a site of Se, with 1 Se at 2.35 Å, 1 Pt at 2.46 Å and 1 Pd at 2.53 Å. From it, that site's other neighbours are 1 Pd at 3.68 Å. One Pt lies 0.47 Å along the normal and 0.17 Å sideways from a site of Pd, with 4 Se at 2.38, 2.41, 2.46 and 2.48 Å. The sheet bends by 0.5 Å across the cell."}], "run_times": ["r²SCAN+rVV10 single point in our DFT code (48 atoms): 26 s on 4 vCPUs (AMD EPYC).", "r²SCAN+rVV10 rough relaxations of the search, up to eight in turn, in our DFT code, 15 runs (48 atoms): 72 to 1,374 s each on 4 vCPUs (AMD EPYC, Intel Xeon).", "relaxations with a learned potential, and not DFT (48 atoms): 10 s on one shared H100.", "relaxations with the learned potential PET-MAD, and not DFT (48 atoms): 68 s on 16 vCPUs (Intel Xeon).", "r²SCAN+rVV10 single point in our DFT code, 3 runs (72 atoms): 35 to 52 s each on 16 vCPUs (AMD EPYC).", "r²SCAN+rVV10 relaxation in our DFT code, 11 runs (72 atoms): 91 to 283 s each on 16 vCPUs (AMD EPYC, Intel Xeon).", "HSE06 single point in our DFT code (72 atoms): 16 s on one H200.", "HSE06 relaxation in our DFT code (72 atoms): 16 s on one H200.", "HSE06 search for a lower electronic state in our DFT code (72 atoms): 35 s on one H200.", "r²SCAN+rVV10 search for a lower electronic state in our DFT code (72 atoms): 198 s on 16 vCPUs (AMD EPYC).", "screened hybrid single point in our DFT code (72 atoms): 30 s on one H200.", "screened hybrid single point with a search for a lower electronic state in our DFT code (72 atoms): 48 s on one H200.", "rev-vdW-DF2 single point in our DFT code (72 atoms): 23 s on 16 vCPUs (AMD EPYC).", "rev-vdW-DF2 relaxation with a search for a lower electronic state in our DFT code (72 atoms): 58 s on 16 vCPUs (AMD EPYC).", "r²SCAN+rVV10 spin–orbit single point in our DFT code (72 atoms): 17 s on one H100.", "r²SCAN+rVV10 spin–orbit single point with a search for a lower electronic state in our DFT code (72 atoms): 28 s on one H200.", "r²SCAN+rVV10 single point in our DFT code (180 atoms): 13 s on one H200.", "r²SCAN+rVV10 relaxation in our DFT code (180 atoms): 15 s on one H200."]}